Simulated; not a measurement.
{"formula": "CaMnRhAs2", "space_group": "I-4m2", "property": "electric field gradients and quadrupole couplings", "method": {"name": "r²SCAN", "program": "dft", "known_error": "In our tests on 74 crystals, none a known magnet or with a U, 83 quadrupole couplings lay typically 10% from the measured ones, but small ones can be far off, and in four salts with nearly degenerate d orbitals Fe's Mössbauer splittings were mostly 1.6 to 3 times too large."}, "notes": ["The gradients are for atoms at rest. Vzz is the tensor's principal value of largest size. A coupling is the size of eQVzz/h, for the isotope's tabulated quadrupole moment Q (Stone, IAEA, INDC(NDS)-0833, 2021).", "The remaining notes are on the crystal's structure and ground state.", "r²SCAN can give a metal moments that are too large, or that the real one lacks, and can choose the wrong order."], "caution": "Some of these results are doubtful; see the notes after them.", "values": {"sites": {"Ca": {"Vzz_1e21_V_per_m2": -0.37, "asymmetry": 0.03, "isotope": "43Ca", "quadrupole_coupling_size_MHz": 0.369, "highest_NQR_line_MHz": 0.079}, "Mn": {"Vzz_1e21_V_per_m2": 1.48, "asymmetry": 0.24, "isotope": "55Mn", "quadrupole_coupling_size_MHz": 11.8, "highest_NQR_line_MHz": 3.5}, "Rh": {"Vzz_1e21_V_per_m2": 3.24, "asymmetry": 0.31}, "As": {"Vzz_1e21_V_per_m2": -12.4, "asymmetry": 0.48, "Vzz_axis": "at right angles to c", "isotope": "75As", "quadrupole_coupling_size_MHz": 92.9, "highest_NQR_line_MHz": 48.2}}}, "structure": {"cell": {"a": 4.016, "c": 11.608}, "sites": [["Ca", "2a", 0, 0, 0], ["Mn", "2c", 0, 0.5, 0.25], ["Rh", "2d", 0, 0.5, 0.75], ["As", "4e", 0, 0, 0.3765]], "relaxed_in": "r²SCAN", "starting_structure": "a calculated one from the Alexandria database"}, "ground_state": {"method": "r²SCAN", "program": "dft", "energy_above_hull_meV_per_atom": 97, "magnetic_order": "antiferromagnetic"}, "notes_on_the_results": {"notes": ["By Löwdin's projections, As's p orbital along the axis of Vzz holds 1.43 electrons, and the two across it 1.22 each on average. These counts move charge from anions to cations, so they compare only between sites with like neighbours, and to about 0.03 electron. In our tests such counts followed large changes of a gradient, but not always those of about 10%.", "At Ca, Mn and Rh, a coarser mesh of k-points may change the gradient by up to a quarter, or by 0.04 × 10²¹ V/m² where it is small.", "The gradients are those of the magnetic state, whose order, uneven filling of the orbitals or slight distortion can give a site a gradient or an asymmetry that the structure's symmetry forbids. Where it makes a site's atoms differ, the largest is given. Vzz runs from −12.4 to −10.9 at As. An NQR line leaves out the hyperfine field of that order, which would split it.", "The remaining notes are on the crystal's structure and ground state.", "In its magnetic order, a distortion strains the crystal by up to 0.4% and shifts atoms by up to 0.02 Å, which is averaged out in the structure that is given."]}, "run_times": {"this_property": ["r²SCAN single point with electric field gradients, 2 runs (10 atoms, spin-polarised): 91 s (1,152 k-points) and 2.4 min (2,160 k-points) on 16 vCPUs (AMD EPYC).", "r²SCAN single point (10 atoms, 480 k-points, spin-polarised): 54 s on 16 vCPUs (AMD EPYC).", "Together these used 77 vCPU-minutes."]}}